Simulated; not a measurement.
{"formula": "KOsOBr4", "space_group": "C2/m", "property": "relaxed structure and formation energy", "method": {"name": "r²SCAN+rVV10", "program": "dft", "known_error": "On layered crystals in our tests, it missed measured formation enthalpies by 0.08 eV per atom and volumes by 1.9% on average. Its competing phases and elements may have used any of our builds. Put on one zero, their energies agreed within 0.13 meV per atom in nine of ten, but about one magnetic run in fifty ended in another state."}, "notes": ["A learned potential took the relaxation's first steps, and DFT finished it. No distortion of lower symmetry was looked for, except any that an order of spins or orbitals brings, so the crystal may be unstable against one.", "The hull is built from a list of measured and predicted phases of these elements, in the same method. Most of those were relaxed by a learned potential and then loosely by DFT, which in a few left the potential's cell as it was.", "In our tests the cohesive energies of 22 transition metals missed by 0.4 eV per atom on average, and a compound carries its elements' errors in proportion.", "A label such as Br1 counts that element's sites, in the structure's order.", "The formation energy is relative to bcc K, hcp Os, O₂ molecules and solid Br₂.", "Our list of phases has no other structure of this formula, so none was compared.", "Its gap is called direct or indirect in the zone of the magnetic cell, which is twice as large as the crystal's primitive cell and folds its bands.", "Without a U, the gap in r²SCAN+rVV10 of a compound with moments on an open d shell can be several times too narrow.", "The calculation leaves out spin–orbit coupling, which is strong on Os, and can change or remove the moments, and with them the order and any gap.", "r²SCAN+rVV10 can choose the wrong magnetic order, or give one to a crystal that really has none."], "structure": {"cell": {"a": 13.017, "b": 3.758, "c": 7.519, "beta": 107.51}, "sites": [["K", "2a", 0, 0, 0], ["Os", "2d", 0, 0.5, 0.5], ["O", "2c", 0, 0, 0.5], ["Br", "4i", 0.3538, 0, 0.1932], ["Br", "4i", 0.3592, 0, 0.6624]], "relaxed_in": "r²SCAN+rVV10", "before_relaxation": {"source": "a calculated one, made by putting other elements into a structure from the Materials Project or the Crystallography Open Database and relaxing it with the learned potential PET-OMat", "space_group": "C2/m", "cell": {"a": 14.043, "b": 3.748, "c": 7.883, "beta": 107.07}, "sites": [["K", "2a", 0, 0, 0], ["Os", "2d", 0, 0.5, 0.5], ["O", "2c", 0, 0, 0.5], ["Br", "4i", 0.3645, 0, 0.2058], ["Br", "4i", 0.3682, 0, 0.6589]]}}, "values": {"formation_energy_eV_per_atom": -0.918, "energy_above_hull_meV_per_atom": 4, "cohesive_energy_eV_per_atom": 3.53, "band_gap_eV": 0.13, "gap_is_direct": false, "least_direct_gap_eV": 0.23, "density_g_per_cm3": 5.35, "volume_Å3_per_atom": 25.06, "magnetic_order": "antiferromagnetic", "kind_of_order_is_decided_in_this_method": true, "net_moment_μB_per_formula_unit": 0.0, "dimensions_of_bonding": 2, "is_polar": false, "nearest_neighbours_Å": {"Os–O": 1.88, "Os–Br": 2.49, "K–Br": 3.25}, "neighbours": {"K": "8 Br (4 at 3.25 and 4 at 3.31 Å) [KBr₈ cube]", "Os": "2 O at 1.88 Å (180° apart) and 4 Br (2 at 2.49 and 2 at 2.51 Å) [OsO₂Br₄ octahedron]", "O": "2 Os at 1.88 Å (180° apart)", "Br1": "1 Os at 2.51 Å and 2 K at 3.31 Å", "Br2": "1 Os at 2.49 Å and 2 K at 3.25 Å"}, "shortest_distances_of_other_pairs_Å": {"K–K": 3.76, "Os–Os": 3.76}, "lowest_mixture_of_other_formulas": [{"formula": "K2OsBr6", "space_group": "I4/mmm", "share_of_atoms": 0.386, "formation_energy_eV_per_atom": -1.044, "structure_is_from": "the Materials Project"}, {"formula": "OsOBr2", "space_group": "Immm", "share_of_atoms": 0.286, "formation_energy_eV_per_atom": -0.595, "structure_is_by_analogy": true}, {"formula": "KBr3", "space_group": "Pnma", "share_of_atoms": 0.229, "formation_energy_eV_per_atom": -1.036, "structure_is_by_analogy": true}, {"formula": "Os2O5", "space_group": "C2/c", "share_of_atoms": 0.1, "formation_energy_eV_per_atom": -1.124, "structure_is_from": "OQMD"}], "energy_above_that_mixture_meV_per_atom": 4}, "notes_on_the_results": {"notes": ["Through its 2 O and 4 Br, Os shares corners with 2 Os (Os–O–Os 180°). That count leaves out K.", "The strongest bonds, judged by their lengths, form layers, and the shortest contact between those is Br–Br at 3.66 Å.", "Its bands and formation energy have no values with spin–orbit coupling, since the run with it ended with other moments than the run without, which may or may not be the coupling's doing. In r²SCAN+rVV10 their gaps are none with it and 0.13 eV without it, on their own k-mesh."]}, "run_times": {"relaxation_and_ground_state": ["r²SCAN+rVV10 single point, 18 runs (7 atoms): from 6 s (108 k-points, light settings) to 12 s (128 k-points, spin-polarised, light settings) on 4 vCPUs (AMD EPYC), summing to 2.9 min.", "r²SCAN+rVV10 single point, 15 runs (spin-polarised, light settings): from 4 s (7 atoms, 192 k-points) to 41 s (28 atoms, 48 k-points) on 16 vCPUs, summing to 3.0 min.", "r²SCAN+rVV10 relaxation, 19 runs (spin-polarised): from 11 s (14 atoms, 120 k-points, 5 steps) to 2.1 min (14 atoms, 264 k-points, 5 steps) on 16 vCPUs, summing to 13 min.", "r²SCAN+rVV10 single point with band energies, 3 runs (14 atoms, spin-polarised): from 13 s (36 k-points, bands at 12 k-points) to 23 s (120 k-points, bands at 45 k-points) on 16 vCPUs, summing to 55 s.", "r²SCAN+rVV10+SOC single point with band energies, 2 runs (14 atoms, 36 k-points, bands at 12 k-points): 19 to 23 s each on 16 vCPUs (AMD EPYC).", "r²SCAN+rVV10+SOC single point with band energies (14 atoms, 36 k-points, bands at 12 k-points): 7.9 min on 16 vCPUs (Intel Xeon).", "Together these used 6.9 vCPU-hours."]}}